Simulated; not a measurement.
{"formula": "Ba2RhO3F", "space_group": "P4/nmm", "property": "spin–orbit splittings at the band edges", "method": {"name": "r²SCAN with spin–orbit coupling", "program": "dft", "known_error": "In our tests on 11 semiconductors with no atom heavier than tellurium, r²SCAN's split-off energies were typically 5% under the measured ones (in Carrier and Wei, arXiv:cond-mat/0403409), while its gaps are usually too narrow, and its spin splittings have had only one test against measurement (Sakano et al., arXiv:1205.3005)."}, "notes": ["The bands, and so the gap, were made self-consistent with spin–orbit coupling, with no atom moved.", "The crystal has an inversion, which with time reversal keeps every level twofold, so no band's spins are split."], "caution": "The crystal's structure or ground state is in some doubt; see the notes after the results.", "structure": {"origin_choice": 2, "cell": {"a": 4.052, "c": 13.689}, "sites": [["Ba", "2c", 0.25, 0.25, 0.1063], ["Ba", "2c", 0.25, 0.25, 0.3777], ["Rh", "2c", 0.25, 0.25, 0.7696], ["O", "2c", 0.25, 0.25, 0.9141], ["O", "4f", 0.75, 0.25, 0.2531], ["F", "2c", 0.25, 0.25, 0.58]], "relaxed_in": "r²SCAN", "starting_structure": "a calculated one from the Open Quantum Materials Database"}, "values": {"r²SCAN_gap_without_the_coupling_eV": 0.05, "r²SCAN_gap_with_the_coupling_eV": 0.06, "valence_top_at": "A", "conduction_bottom_at": "Z", "valence_spin_splitting_meV": 0, "valence_spin_splitting_coefficient_α_eV_Å": 0, "conduction_spin_splitting_meV": 0, "conduction_spin_splitting_coefficient_α_eV_Å": 0}, "ground_state": {"method": "r²SCAN", "program": "dft", "energy_above_hull_meV_per_atom": 58, "magnetic_order": "none"}, "notes_on_the_results": {"notes": ["Without the coupling, neither edge is a threefold level that lies clear of the other bands, so no split-off energy is given.", "The remaining notes are on the crystal's structure and ground state.", "In r²SCAN, a gap as narrow as this crystal's is often half the real one, or less."]}, "run_times": {"this_property": ["r²SCAN+SOC single point with band energies (14 atoms, 128 k-points, with a search for the band edges over many further k-points): 16 s on 16 vCPUs (AMD EPYC)."]}}